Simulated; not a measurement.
{"formula": "NaTb(SO4)2·H2O", "space_group": "P3_121", "property": "Bader charges", "method": {"name": "r²SCAN, with Bader's analysis of the density", "program": "our DFT code", "known_error": "In our tests on ten compounds of lanthanides with 4f in the core, our DFT code's charge on the lanthanide was 0.03 to 0.08 e higher than VASP's, and no other element's differed by more."}, "notes": ["Sites are numbered by element in the order of the structure's list, and are given only where an element's atoms differ by 0.05 e or more.", "A Bader charge is not an oxidation state: in a salt it's usually smaller, and in an alloy it also counts how the atoms share the space.", "Our own script averages the atoms' charges, and gives any maximum of the density on a bond between two like atoms of a non-metal or metalloid to those atoms.", "The remaining notes are on the crystal's structure and ground state.", "Tb is calculated as trivalent, with its 4f electrons held in the core, so their moment and levels are left out. Its PAW file is pslibrary's, regenerated with an added f projector that was set by agreement with VASP.", "Tb's filled 4f level can really lie above the anions' bands, and narrow the gap greatly.", "The gap in r²SCAN is usually too narrow, unless a real 4f level lies inside it."], "values": {"mean_charges_e": {"Na": 0.91, "Tb": 2.35, "H": 0.63, "S": 4.1, "O": -1.41}, "charges_of_unlike_sites_e": {"O1": -1.22, "O2": -1.43, "O3": -1.44, "O4": -1.43, "O5": -1.44}, "mean_basin_volumes_Å3": {"Na": 8.6, "Tb": 13.1, "H": 2.2, "S": 3.4, "O": 15.2}}, "structure": {"cell": {"a": 6.848, "c": 12.687}, "sites": [["Na", "3a", 0.4733, 0, "1/3"], ["Tb", "3b", 0.4369, 0, "5/6"], ["H", "6c", 0.0425, 0.9506, 0.5432], ["S", "6c", 0.014, 0.4567, 0.4074], ["O", "3b", 0.0878, 0, "5/6"], ["O", "6c", 0.126, 0.3846, 0.9947], ["O", "6c", 0.1274, 0.6209, 0.8503], ["O", "6c", 0.1332, 0.6485, 0.3339], ["O", "6c", 0.1725, 0.414, 0.4682]], "relaxed_in": "r²SCAN", "starting_structure": "a calculated one from the Materials Project"}, "ground_state": {"method": "r²SCAN", "program": "our DFT code", "energy_above_hull_meV_per_atom": 0, "magnetic_order_without_4f_moments": "none"}, "run_times": {"this_property": ["Our DFT code, r²SCAN single point with Bader charges (45 atoms, 108 k-points): 35 s on 16 vCPUs (AMD EPYC)."]}}